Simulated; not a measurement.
{"formula": "LaBiO2Se", "space_group": "P2_1/m", "property": "effective masses", "method": {"name": "r²SCAN without spin–orbit coupling or phonons, as the bare bands' conductivity masses, averaged over each edge's carriers at 300 K", "program": "The DFT code and BoltzTraP2 26.3.1", "known_error": "Without spin–orbit coupling, masses in compounds of Tl, Pb, Bi, Po or At can be far off, and in our tests on two lead chalcogenides were about four times the measured ones or more."}, "notes": ["A carrier's mass is the harmonic mean over directions.", "The distance to the next band is the least at one k-point, among the states within 0.1 eV of the edge.", "Spin–orbit coupling on its heavy atoms can change the masses markedly.", "Coordinates of k are in the reciprocal axes of the conventional cell.", "The remaining notes are on the crystal's structure and ground state.", "Without spin–orbit coupling, the gap in r²SCAN of a compound of Pb, Bi or Po can be far wider than the real one, as it is in PbTe and Bi₂Te₃.", "With spin–orbit coupling a gap in r²SCAN is usually too narrow, so it needn't be nearer the real one than the gap without."], "values": {"electron_mass_mₑ": 0.93, "electron_masses_by_direction_mₑ": {"along b": 0.51, "at 4° from the normal to the bc plane": 1.2, "at 4° from c": 2.1}, "electron_density_of_states_mass_mₑ": 2.6, "effective_density_of_conduction_states_at_300_K_per_cm3": 1e+20, "conduction_bottom_at": "near k = (0.42, 0.42, 0.23)", "distance_to_the_next_conduction_band_eV": 0.0, "hole_mass_mₑ": 1.2, "hole_masses_by_direction_mₑ": {"along b": 0.49, "at 4° from [10−1]": 2.8, "at 5° from [101]": 7.7}, "hole_density_of_states_mass_mₑ": 3.2, "effective_density_of_valence_states_at_300_K_per_cm3": 1.4e+20, "valence_top_at": "zone-boundary point k = (0.5, 0, 0)", "distance_to_the_next_valence_band_eV": 0.02}, "structure": {"cell": {"a": 6.844, "b": 4.105, "c": 7.88, "beta": 106.61}, "sites": [["La", "2e", 0.1889, 0.25, 0.4151], ["Bi", "2e", 0.1869, 0.25, 0.9308], ["O", "2e", 0.0071, 0.25, 0.6341], ["O", "2e", 0.9786, 0.25, 0.1107], ["Se", "2e", 0.5573, 0.25, 0.753]], "relaxed_in": "r²SCAN", "starting_structure": "a calculated one from the Alexandria database"}, "ground_state": {"method": "r²SCAN", "program": "dft", "energy_above_hull_meV_per_atom": 48, "magnetic_order": "none"}, "notes_on_the_results": {"notes": ["The remaining notes are on the crystal's structure and ground state.", "The crystal lies 48 meV per atom above another structure of this formula, one from our own calculations in space group Cmcm."]}, "run_times": {"this_property": ["r²SCAN single point with band energies, 3 runs (10 atoms, 48 k-points): from 10 s (bands at 2 k-points) to 16 s (bands at 55 k-points) on 4 vCPUs (AMD EPYC), summing to 42 s.", "r²SCAN single point with band energies, 4 runs (10 atoms, 48 k-points): from 10 s (bands at 286 k-points) to 14 s (bands at 320 k-points) on 16 vCPUs (AMD EPYC), summing to 49 s.", "BoltzTraP2, band interpolation and Boltzmann transport (10 atoms, 6 bands, 630 irreducible k-points): 29 s on 4 vCPUs (Intel Xeon).", "Together these used 18 vCPU-minutes."]}}